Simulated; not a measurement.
{"title": "F₂ breaking the Si–Si back bond of (*Ge)(*Si)SiF₂, on Si(100)-(2×1), with one F on each dimer atom (after 1 F₂)", "sort": "cleavage of a back bond", "process": "chemical etching, by neutral molecules or atoms in a vacuum, with no ions, light or solvent", "equation": "(*Ge)(*Si)SiF₂ + F₂(g) → (*Ge)SiF₃ + *SiF", "notation": "A star marks an atom that is bound to the rest of the solid, a dot a dangling bond, and (g) one molecule or atom in the gas.", "surface": "Si(100)-(2×1), with one F on each dimer atom. Ge took the place of one of the Si atoms that bind the reacting atom to the solid. The surface had already been through (*Ge)(*Si)(*SiF)SiF + F₂(g) → (*Ge)(*Si)SiF₂ + *SiF₂. Each earlier step gave the lowest such product that a search found, whatever its barrier.", "molecules": ["F₂, fluorine"], "series": [{"series": "A molecule breaks one of a surface atom's bonds (the proton's relay: none; the surface: Si(100)-(2×1), with one F on each dimer atom; the site: 1; the bond: to *Si (a back bond); the atom's end groups: F₂; the atom's bonds to the solid: 2; the earlier steps: 1 × F₂; the atom's replaced neighbours: 1 Ge)", "what_changes": "the etchant", "here": "F₂"}, {"series": "A molecule breaks one of a surface atom's bonds (the etchant: F₂; the proton's relay: none; the surface: Si(100)-(2×1), with one F on each dimer atom; the site: 1; the atom's end groups: F₂; the atom's bonds to the solid: 2; the earlier steps: 1 × F₂; the atom's replaced neighbours: 1 Ge; the kind of bond: one to the solid)", "what_changes": "the bond", "here": "to *Si (a back bond)"}, {"series": "A molecule breaks one of a surface atom's bonds (the etchant: F₂; the proton's relay: none; the surface: Si(100)-(2×1), with one F on each dimer atom; the site: 1; the atom's end groups: F₂; the atom's bonds to the solid: 2; the earlier steps: 1 × F₂; the kind of bond: one to the solid)", "what_changes": "the atom's replaced neighbours, and where an atom has unlike bonds the one that breaks", "here": "1 Ge, bond to *Si (a back bond)"}, {"series": "A molecule breaks one of a surface atom's bonds (the etchant: F₂; the proton's relay: none; the surface: Si(100)-(2×1), with one F on each dimer atom; the site: 1; the atom's end groups at first: F; the atom's replaced neighbours: 1 Ge; the kind of bond: one to the solid; the earlier steps' gas: F₂)", "what_changes": "the number of earlier steps on that atom, and where an atom has unlike bonds the one that breaks", "here": "1, (*Ge)(*Si)SiF₂, bond to *Si (a back bond)"}, {"series": "A molecule breaks one of a surface atom's bonds (the etchant: X₂; the proton's relay: none; the surface: Si(100)-(2×1), with one X on each dimer atom; the site: 1; the bond: to *Si (a back bond); the atom's end groups: X₂; the atom's bonds to the solid: 2; the earlier steps: 1 × X₂; the atom's replaced neighbours: 1 Ge)", "what_changes": "the halogen X", "here": "F"}], "method": {"slab": "The slab was cut from the bulk crystal, with 7 atomic layers and an H-capped back. The lowest 2 layers and their H are held. For this record DFT relaxed all but the 32 held atoms of the slab's 82 (GeSi₅₅H₁₆F₁₀), in a periodic cell of 10.87 by 10.87 Å at 90° (1.18 nm²) that is 22.5 Å high. The cell's sides and the held atoms' places were set beforehand, with our DFT code, another plane-wave PAW code.", "dft": "Plane-wave PAW DFT in VASP 6.6.1, with a cutoff of 500 eV, a 2×2 mesh of k-points shifted from Γ by 0.5 and 0.5 of a step, Gaussian smearing of 0.01 eV and a dipole correction. Each gas is one molecule in a box, at the same cutoff. The PAW datasets are VASP's F_GW_new, Ge_GW, H_GW and Si, whose projectors are applied in real space on slabs. Structures were converged on r²SCAN+rVV10's own forces, to 0.03 eV/Å unless a doubt says otherwise, by our optimiser, in which a learned potential only chooses the next point. Each energy is then a single point from a fresh start, with its total moment held at a whole number. Where a closed shell on a slab had orbitals that polarise easily, or a narrow gap, a start with opposed moments was tried too, and a triplet if that won, if the gap was narrow or, in r²SCAN+rVV10, if one atom had filled and empty levels close together. A molecule with a small gap was tried at other total moments. Other methods began from r²SCAN+rVV10's moments, and on a slab kept an open shell's total. The lowest state is given, and that search can miss a lower one. The values in HSE06-D3(BJ), rev-vdW-DF2 and RPBE are such single points on r²SCAN+rVV10's structures, and not those methods' own minima or saddles. RPBE has no dispersion term, so can put a state that dispersion binds, as it does a large adsorbed molecule, far too high. Short launches in RPBE start each run, seed its spins, and print the charges of r²SCAN+rVV10's orbitals, which they then hold still. Their energies and forces, of which VASP can warn, aren't used. HSE06's exact exchange is on VASP's coarser grid (PRECFOCK = Fast), which by an estimate puts about 1% of such cases off by 0.02 to 0.05 eV, or over 10% of a small value.", "search": "Paths were searched with the potential PET-MAD (PET-MAD-S 1.6, learned from r²SCAN without spin), with D3(BJ) added. From 1 choice of reacting atoms it relaxed 80 poses with the bonds half made, tried to climb from 16 of them to saddles, and drove the bonds from 26 other starts, and found 0 paths. A path, or another reaction altogether, may exist. Beside those counts, a second search from 29 new starts, with another learned potential, offered DFT no further path. Paths that begin after some other reaction were refused. That was so for 13 of the first search's tries, so another reaction may come first. Products with no other broken bond were also sought from every side of the bond. In a further try DFT led the etchant to the bond along 2 open lines, which PET-MAD had helped to choose. On a line, one of the etchant's atoms was held near points 0.2 Å apart while the rest relaxed roughly, and was then let go. Saddles were sought freely from the humps of any line that ended as asked. Of 2 starts, none gave the step's new bonds with no other change, and 2 took the etchant to another atom or bond.", "zero_point_terms": "They are harmonic, from the vibrations of 10 atoms at and around the reacting bonds, with all the others held. DFT's are from central differences of 0.03 Å, which soften the turning of an X–H, so that a free H₂'s or HF's reads up to about 200i cm⁻¹. "}, "known_errors": ["Where 17 saddles from the same search were set against experiments, mostly for small molecules on silicon and metals, r²SCAN+rVV10's energy from the gas was off by 0.38 eV on average (70% of their mean size), and too low in 16. Against seven measured activation energies of eliminations from silanes, halodisilanes and germanes in the gas, r²SCAN+rVV10 with zero-point terms was off by 0.18 eV on average (8%), and missed our mark on the changes between like reactions (0.28 eV off, or about 100% of their mean size). On those molecules ωB97M-V (7%) and CCSD(T) (5%) met our marks. The highest step of one atom's removal didn't predict the measured activation energies of eight whole etches of Si and SiO₂, and missed our mark. Three of those, all by halogens or their atoms, had a stage for which no path to a stable product was found, and the other five were off by 0.8 eV on average (about 80%). These checks, and any counts of repeated searches, are from calculations in our DFT code, another code. The quickest 26 of 28 steps that were searched afresh in both codes had the same sort of outcome, though in one a search found only a part of the path. Their r²SCAN+rVV10 barriers and other energies differed by a mean 0.018 eV (under 2%), and by at most 0.05 eV but for two reaction energies (0.13 and 0.28 eV), whose searches probably found different products. The other 2 weren't compared.", "In a random 44 steps with a whole barrier, a harder search from another seed moved that by a mean 0.04 eV (3%), and lowered no highest saddle by over 0.05 eV, but in two it found only a barrier 0.3 or 0.5 eV (5 or 48%) higher. Of eight with a partial or stray path, it lowered one by 1.05 eV (75% of those barriers' mean). Of 11 with no barrier, it gave a saddle in one. ", "Energies are electronic ones, extrapolated to no smearing, with no zero-point, thermal or entropy terms and no spin–orbit coupling. They hold for this slab and coverage, and the slab's size wasn't varied for this case.", "A surface that earlier steps prepared may not be in its lowest form. "], "doubts": ["In this step both of the molecule's halves form new bonds. A step in which one atom is taken and the rest escapes as a radical wasn't searched, and may be easier."], "reacting_bonds": {"mechanism_searched": "The reacting Si atom gains F, and the Si atom from which it parts gains F.", "where_the_product's_search_began": "directly", "bonds_to_form": ["Si49–F83", "Si41–F84"], "bonds_to_break": ["F83–F84", "Si49–Si41"]}, "outcome": "No path for this step was found, so the barrier is unknown. The search ended thus: “The search with the potential found no path.” The product is the lowest that a separate search with the potential found, relaxed by DFT. That was the first search's, and a lower one was then found.", "values": [{"quantity": "barrier", "definition": "No path was found.", "eV": null}, {"quantity": "reaction energy", "definition": "The energy of the surface after the step less that of the reactants apart. It's negative where the step releases energy.", "eV": {"r²SCAN+rVV10": -7.51, "HSE06-D3(BJ)": -7.16, "rev-vdW-DF2": -7.03, "RPBE": -6.32}, "agreement": "The slab's 3 methods with dispersion agree on the sign, and span 0.48 eV, or 6% of r²SCAN+rVV10's value. RPBE, without dispersion, has the same sign as r²SCAN+rVV10.", "zero_point_term_to_add_eV": {"r²SCAN+rVV10": 0.08}}, {"quantity": "reaction energy to the lowest product found", "definition": "The same equation's energy, to the lowest product of a separate search over sites and conformers, which a learned potential proposed and DFT relaxed. No path to that product was calculated. This case's series take this value. Its route or site: directly. In it Si41 is bonded to F84, Si37, Si50 and Si34; Si49 is bonded to F81, F73, F83 and Ge48; F83 is bonded to Si49; F84 is bonded to Si41.", "eV": {"r²SCAN+rVV10": -7.86, "HSE06-D3(BJ)": -7.53, "rev-vdW-DF2": -7.38, "RPBE": -6.74}, "agreement": "The slab's 3 methods with dispersion agree on the sign, and span 0.48 eV, or 6% of r²SCAN+rVV10's value. RPBE, without dispersion, has the same sign as r²SCAN+rVV10."}], "states": {"about": "All of these are r²SCAN+rVV10's, unless a key names another method. An atom's number is its place in the cell, and a bonded neighbour is any atom within about 1.3 times the sum of the covalent radii, which at a saddle can be a mere contact. Energies count from the surface before the step, with any arriving gas far away. A slab's gap and edges are those of the whole thin slab at its k-points, surface states and underside included, so they aren't the material's own. Those points omit Γ, so they can overstate even the slab's gap, and serve only to compare states. Where a molecule has no bound empty level, its LUMO is a state of its box. The dipole is the whole cell's, and is positive where its positive end is on top. Bader's charges are left out where their basins were doubtful, and on a slab with covalent bonds between like atoms, where their signs can mislead. Hirshfeld's are on another scale, and are usually several times smaller. ", "in_order": [{"state": "the surface before the step", "is": "a minimum", "lengths_Å": {"Si49–Si41": 2.34}, "bonded_neighbours_Å": {"Si41": "Si49 2.34, Si37 2.35, Si50 2.35, Si34 2.37", "Si49": "F81 1.58, F73 1.60, Si41 2.34, Ge48 2.38"}, "hirshfeld_charges_e": {"Si41": -0.02, "Si49": 0.35}, "gap_eV": {"r²SCAN+rVV10": 1.45, "HSE06-D3(BJ)": 1.91}, "band_edges_from_the_vacuum_eV": {"r²SCAN+rVV10": {"highest_filled": -6.73, "lowest_empty": -5.28}, "HSE06-D3(BJ)": {"highest_filled": -7.09, "lowest_empty": -5.18}}, "dipole_e_Å": -1.02}, {"state": "the arriving gas", "is": "a molecule of F₂", "lengths_Å": {"F83–F84": 1.4}, "bonded_neighbours_Å": {"F83": "F84 1.40", "F84": "F83 1.40"}, "hirshfeld_charges_e": {"F83": 0.0, "F84": 0.0}, "homo_lumo_gap_eV": {"r²SCAN+rVV10": 4.66, "HSE06-D3(BJ)": 7.13}}, {"state": "the surface after the step", "is": "a minimum", "energy_eV": -7.51, "lengths_Å": {"Si49–F83": 1.59, "Si41–F84": 1.65, "F83–F84": 3.95, "Si49–Si41": 3.62}, "bonded_neighbours_Å": {"Si41": "F84 1.65, Si34 2.32, Si50 2.35, Si37 2.38", "Si49": "F81 1.57, F83 1.59, F73 1.60, Ge48 2.38", "F83": "Si49 1.59", "F84": "Si41 1.65"}, "hirshfeld_charges_e": {"Si41": 0.16, "Si49": 0.47, "F83": -0.16, "F84": -0.14}, "gap_eV": {"r²SCAN+rVV10": 1.63, "HSE06-D3(BJ)": 2.08}, "band_edges_from_the_vacuum_eV": {"r²SCAN+rVV10": {"highest_filled": -6.85, "lowest_empty": -5.22}, "HSE06-D3(BJ)": {"highest_filled": -7.21, "lowest_empty": -5.13}}, "dipole_e_Å": -1.06}]}, "structures": {"about": "Positions in Å of the reacting groups and the atoms that hold them, with the vacuum along +z. The minima and saddles are r²SCAN+rVV10's. The slab is periodic in its plane, so two bonded atoms may be printed a cell apart.", "the surface before the step": "Si34 2.73 8.18 12.43; Si37 5.41 5.40 12.29; Si41 4.15 6.79 13.71; Ge48 1.38 4.02 13.77; Si49 2.62 5.62 15.03; Si50 5.95 7.67 14.94; F73 1.52 6.71 15.46; F81 3.20 5.08 16.40", "the surface after the step": "Si34 2.74 8.28 12.29; Si37 5.34 5.40 12.36; Si41 4.11 6.97 13.64; Ge48 1.34 3.94 13.83; Si49 2.56 4.52 15.80; Si50 5.94 7.68 14.94; F73 4.12 4.82 15.65; F81 1.89 5.55 16.77; F83 2.58 3.13 16.59; F84 2.82 6.53 14.57"}, "run_times": ["r²SCAN+rVV10 relaxation in VASP, with the learned potential PET-MAD choosing the steps, 2 runs (80 atoms): 574 to 829 s each on 16 vCPUs (AMD EPYC).", "r²SCAN+rVV10 single point in VASP, after a rough start in RPBE, 12 runs (80 to 84 atoms): 264 to 466 s each on 32 vCPUs (AMD EPYC, Intel Xeon).", "search for the lowest product with the learned potential PET-MAD and D3(BJ), 2 runs (82 to 84 atoms): 127 to 231 s each on 16 vCPUs (AMD EPYC, Intel Xeon).", "r²SCAN+rVV10 relaxation of a molecule in VASP, with the learned potential PET-MAD choosing the steps (2 atoms): 123 s on 8 vCPUs (AMD EPYC).", "r²SCAN+rVV10 single point of a molecule in VASP, after a rough start in RPBE (2 atoms): 95 s on 8 vCPUs (AMD EPYC).", "r²SCAN+rVV10 relaxation in VASP, with the learned potential PET-MAD choosing the steps, 8 runs (82 to 84 atoms): 332 to 602 s each on 32 vCPUs (AMD EPYC).", "relaxations with the learned potential PET-MAD and D3(BJ) (82 atoms): 195 s on 8 vCPUs (AMD EPYC).", "search for the step's paths with the learned potential PET-MAD and D3(BJ), 2 runs (84 atoms): 689 to 5,452 s each on 16 vCPUs (AMD EPYC).", "starts for a second search with the learned potential PET-MAD and D3(BJ), 2 runs (84 atoms): 210 to 266 s each on 8 vCPUs (AMD EPYC).", "searches for saddles and their ends with a learned potential, and not DFT, 2 runs (84 atoms): 37 to 209 s each on one shared H100.", "rev-vdW-DF2 single point of a molecule in VASP, after a rough start in RPBE (2 atoms): 82 s on 8 vCPUs (AMD EPYC).", "RPBE single point of a molecule in VASP, after a rough start in RPBE (2 atoms): 48 s on 8 vCPUs (AMD EPYC).", "HSE06-D3(BJ) single point of a molecule in VASP, after a rough start in RPBE (2 atoms): 30 s on 8 vCPUs (AMD EPYC).", "rev-vdW-DF2 single point in VASP, after a rough start in RPBE, 6 runs (82 to 84 atoms): 198 to 324 s each on 16 vCPUs (AMD EPYC, Intel Xeon).", "RPBE single point in VASP, after a rough start in RPBE, 6 runs (82 to 84 atoms): 165 to 249 s each on 16 vCPUs (AMD EPYC, Intel Xeon).", "HSE06-D3(BJ) single point in VASP, after a rough start in RPBE, 6 runs (82 to 84 atoms): 594 to 1,696 s each on 32 vCPUs (AMD EPYC, Intel Xeon).", "r²SCAN+rVV10 force constants by finite differences in VASP, 5 runs (82 to 84 atoms): 2,926 to 8,005 s each on 32 vCPUs (AMD EPYC, Intel Xeon).", "r²SCAN+rVV10 force constants by finite differences in VASP (2 atoms): 323 s on 8 vCPUs (AMD EPYC).", "r²SCAN+rVV10 search for saddles and their ends in VASP, with the learned potential PET-MAD choosing the steps (84 atoms): 13,530 s on 32 vCPUs (AMD EPYC).", "search for open lines to the bond with the learned potential PET-MAD and D3(BJ) (84 atoms): 390 s on 16 vCPUs (Intel Xeon).", "r²SCAN+rVV10 search for a direct attack in VASP, with the learned potential PET-MAD choosing the steps, 2 runs (84 atoms): 7,284 to 7,882 s each on 32 vCPUs (AMD EPYC).", "search for an intact product with the learned potential PET-MAD and D3(BJ) (84 atoms): 351 s on 16 vCPUs (AMD EPYC)."]}